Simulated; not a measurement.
{"formula": "YbBi2", "space_group": "Cmcm", "property": "orbital make-up of the electronic states", "method": {"name": "r²SCAN+rVV10, with Löwdin's projections of the states", "program": "our DFT code", "known_error": "In our tests on 61 crystals, our DFT code and VASP agreed within 0.05 eV on a centre and 1 point on a share nine times in ten, but another choice of orbitals often changes a share by 10 to 60% of itself, and typically moves a centre by 0.1 eV, or by 0.3 for an early metal's d and 0.7 for a metal's p."}, "notes": ["Our DFT code projects the states on free atoms' orbitals, made orthogonal by Löwdin's method, and our own script averages over energy, so counts and shares are approximate.", "A shell's centre is the mean energy of the middle 80% of its filled states, over all its element's atoms, and its marks are the means around their 10% and 90% points. Its count includes its share of the bonds, so a formally empty shell has one too.", "Energies are from the Fermi level, and states are counted down to −12 eV, or −17 for Yb 5d, Bi 6s and Bi 6p. A shell may have gaps between its marks, so its centre is a mean and needn't be a level. Weight in a distant band can pull a mark far out, and the centre too.", "Densities of states are of both spins, and are converged to about 5%, except beside narrow peaks and in dips. Those at the Fermi level are averaged over about 0.1 eV, so beside a steep edge they take in its tail.", "The rest of the states lies in shells that aren't named, such as most elements' outer s, or in no orbital, as between the atoms. Most metals' empty p shells aren't projected on, so their neighbours' counts and shares take in part of that weight.", "The d shell of Yb is wide enough to take in part of the neighbours' states, so its weight in the filled states and at the Fermi level can be too high.", "These states are calculated without spin–orbit coupling, which would split Bi 6p and Yb 4f.", "The remaining notes are on the crystal's structure and ground state.", "r²SCAN binds trivalent Yb too weakly, by about 0.6 eV for each Yb atom beyond its usual error, and divalent YbCl₂ by 0.4, in our tests against measurement. It also puts Yb's filled 4f levels too high, which narrows the gap of a compound of divalent Yb or closes it."], "caution": "The crystal's structure or ground state is in some doubt; see the notes after the results.", "values": {"filled_shells": {"Yb 5d": {"electrons_per_atom": 1.9, "centre_eV": null, "lower_mark_eV": null, "upper_mark_eV": -0.7}, "Yb 4f": {"electrons_per_atom": 13.8, "centre_eV": -0.42, "lower_mark_eV": -0.5, "upper_mark_eV": -0.3}, "Bi 6s": {"electrons_per_atom": 1.7, "centre_eV": -11.05, "lower_mark_eV": -12.6, "upper_mark_eV": -6.6}, "Bi 6p": {"electrons_per_atom": 3.2, "centre_eV": -2.83, "lower_mark_eV": -5.6, "upper_mark_eV": -0.9}}, "states_at_the_fermi_level_per_eV_per_atom": 0.53, "mean_states_per_eV_per_atom_in_ranges_from_the_fermi_level": {"−1.5 to 0 eV": 3.49, "−0.3 to 0 eV": 0.92, "0 to 0.3 eV": 0.45, "0 to 1.5 eV": 0.51}, "shares_at_the_fermi_level_percent": {"Bi 6p": 42, "Yb 4f": 36, "Yb 5d": 15, "Bi 6s": 4, "the rest": 3}, "states_at_the_fermi_level_per_eV_per_atom_of_its_element": {"Yb 5d": 0.24, "Yb 4f": 0.58, "Bi 6s": 0.029, "Bi 6p": 0.34}}, "structure": {"cell": {"a": 4.577, "b": 16.763, "c": 4.573}, "sites": [["Yb", "4c", 0, 0.0996, 0.25], ["Bi", "4c", 0, 0.4333, 0.25], ["Bi", "4c", 0, 0.7447, 0.25]], "relaxed_in": "r²SCAN+rVV10", "starting_structure": "a calculated one from the Materials Project"}, "ground_state": {"method": "r²SCAN+rVV10", "program": "our DFT code", "energy_above_hull_meV_per_atom": 0, "magnetic_order": "none"}, "notes_on_the_results": {"notes": ["Part of Yb 5d lies far down, among the s bands, which pull its lower mark down to −11.7 eV, and can pull its centre too, which comes out at −4.30 eV, so neither is given as a value.", "Within 1.5 eV of the Fermi level the density of states, per eV and atom and averaged over about 0.1 eV, is highest (20.18) at −0.40 eV. It stays above half of that from −0.53 to −0.33 eV. Within 1.5 eV of the Fermi level it is lowest (0.40) at +0.30 eV.", "The remaining notes are on the crystal's structure and ground state.", "Spin–orbit coupling takes the ground state's density of states at the Fermi level from 0.53 to 0.81 per eV per atom. So large a change may come from a sharp peak, and is then unreliable."]}, "run_times": {"this_property": ["Our DFT code, r²SCAN+rVV10 single point with density of states (6 atoms, 8×8×8 k-mesh, 3,150-point k-mesh for the density of states): 37 s on 16 vCPUs (AMD EPYC)."]}}